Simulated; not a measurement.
{"formula": "InTe", "space_group": "P-6m2", "property": "Pockels effect", "method": {"name": "r²SCAN perturbation theory for χ⁽²⁾, the Raman tensors and the Born charges, and r²SCAN+rVV10 finite displacements for the vibrations at Γ, in a clamped cell at 0 K and at low optical frequency", "program": "The DFT code, with our own scripts for combining those by Veithen, Gonze and Ghosez's formula", "known_error": "In our tests on three crystals whose gaps in r²SCAN are under 1.5 eV, CdSe's r was 0.9 times the measured one, GaAs's 1.4 times, and CuCl's had the wrong sign."}, "notes": ["r is in Voigt's notation, with x along a and z along c. Symmetry gives the entries that aren't listed, and all change sign in the inverted crystal.", "Each largest value is over all polarisations of the light and directions of the field. The field's sense, which isn't given, is the one that makes r positive, and its parts' signs follow that.", "A field E changes the refractive index n by −n³rE/2.", "The values leave out spin–orbit coupling.", "The remaining notes are on the crystal's structure and ground state.", "Without spin–orbit coupling, a narrow gap in r²SCAN+rVV10 of a compound of Sb, Te, Hg or Tl can be too wide as well as too narrow."], "structure": {"cell": {"a": 4.312, "c": 17.774}, "sites": [["In", "2g", 0, 0, 0.0782], ["In", "2h", "1/3", "2/3", 0.4218], ["Te", "2g", 0, 0, 0.3443], ["Te", "2i", "2/3", "1/3", 0.1558]], "relaxed_in": "r²SCAN+rVV10", "starting_structure": "a guess, made by putting other elements into another crystal's structure, and relaxing or resizing it with learned potentials"}, "values": {"largest_r_pm_per_V": 3.71, "largest_n3r_pm_per_V": 96.2, "largest_n3r_over_the_permittivity_along_the_field_pm_per_V": 8.19, "of_the_largest_r": {"light_polarised": "along a", "field": "at θ = 90° from z and φ = 90° from x", "electrons_part_pm_per_V": 3.39, "ions_part_pm_per_V": 0.32, "clamped_permittivity_along_the_field": 11.7, "vibrations_that_give_most": [{"frequency_cm-1": 17, "part_pm_per_V": 0.22, "kinetic_energy": "51% on Te and 49% on In"}, {"frequency_cm-1": 144, "part_pm_per_V": 0.2, "kinetic_energy": "53% on In and 47% on Te"}, {"frequency_cm-1": 146, "part_pm_per_V": -0.1, "kinetic_energy": "51% on In and 49% on Te"}]}, "r_pm_per_V": {"r22": 3.71}, "electrons_parts_pm_per_V": {"r22": 3.39}, "ions_parts_pm_per_V": {"r22": 0.32}, "refractive_indices_for_light_polarised": {"across c": 2.96, "along c": 2.851}}, "ground_state": {"method": "r²SCAN+rVV10", "program": "dft", "energy_above_hull_meV_per_atom": 0, "magnetic_order": "none"}, "notes_on_the_results": {"notes": ["The electrons' response keeps r²SCAN's own gap, which is about 0.8 eV on its k-mesh, though a mesh can miss the band edges. The cell is clamped, as above its acoustic resonances, so the part that a piezoelectric strain adds is left out.", "The product n³r is largest for about the same light and field as r.", "The ratio of n³r to the clamped permittivity along the field is largest for about the same light and field as r."]}, "run_times": {"this_property": ["r²SCAN DFPT Raman tensors and χ⁽²⁾ with their ground state (8 atoms, 72 k-points, 300-point k-mesh for the density and further k-points of its own for the field's response): 3.7 min on 16 vCPUs (AMD EPYC).", "r²SCAN+rVV10 finite-difference Γ-point phonons with their ground state (8 atoms, 243 k-points): 58 s on 16 vCPUs (Intel Xeon).", "r²SCAN DFPT permittivity and Born charges with their ground state (8 atoms, 243 k-points, further k-points of its own for the field's response): 46 s on 16 vCPUs (AMD EPYC).", "Together these used 87 vCPU-minutes."]}}